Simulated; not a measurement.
{"formula": "SrFe2OS2", "space_group": "Pmmn", "property": "surface energy and band edges", "of": {"face": "(0 1 1)", "termination": "FeS2, with Sr at 0.27 Å beneath it as cut"}, "method": {"name": "r²SCAN on a slab, with HSE06 for the band edges that are marked so", "program": "dft", "known_error": "Magnets with a gap are untested, and on ten faces of other crystals ionisation energies were on average 0.8 eV too low in r²SCAN and 0.4 eV off in HSE06, and up to 1.7 and 1.1 too low."}, "notes": ["The slab was started in the crystal's magnetic order, and no other was tried at the face.", "The band edges are the crystal's own, and leave out the face's states in the gap.", "The moments are sizes, for each element's outermost atoms, however deep those lie. Each is within a sphere whose radius is about 0.4 of its atom's shortest bond, so a change in that bond at the face changes the value by that alone.", "The slab's atoms weren't shaken in DFT, so any distortion that orders the orbitals at the face may have been missed. In our tests with a U on six faces whose ions have a choice of orbitals, shaking lowered two surface energies, by 12 and 23%.", "The slab is bare and stoichiometric. A learned potential (PET-OMat) chose its cut and starting positions, from which r²SCAN relaxed it, with its middle held. A reconstruction may have been missed.", "The remaining notes are on the crystal's structure and ground state.", "r²SCAN can choose the wrong magnetic order, or give one to a crystal that really has none."], "caution": "The crystal's structure or ground state is in some doubt; see the notes after the results.", "structure": {"origin_choice": 2, "cell": {"a": 3.857, "b": 9.212, "c": 6.323}, "sites": [["Sr", "2a", 0.25, 0.25, 0.0017], ["Fe", "4e", 0.25, 0.5704, 0.3847], ["O", "2b", 0.25, 0.75, 0.2462], ["S", "4e", 0.25, 0.5481, 0.7469]], "relaxed_in": "r²SCAN", "starting_structure": "a calculated one from the Materials Project", "slab": {"atoms": 96, "thickness_A": 20.9, "surface_cell": {"a": 7.71, "b": 11.17, "gamma": 89.3}}}, "values": {"surface_energy_J_per_m2": 0.52, "ionisation_energy_eV": 4.0, "electron_affinity_eV": 3.51, "ionisation_energy_hse06_eV": 5.11, "electron_affinity_hse06_eV": 2.59, "gap_at_face_eV": 0.33, "filled_surface_states_above_valence_top_eV": 0.16, "tensile_surface_stress_averaged_over_directions_N_per_m": 0.5, "outer_atoms_move_out_from_slab_middle_A": {"Fe": -0.17, "S": {"least": 0.04, "greatest": 0.31}}, "moment_within_spheres_of_topmost_atoms_μB": {"Fe": 2.94}, "their_moment_within_spheres_in_the_crystal_μB": {"Fe": 2.92}}, "ground_state": {"method": "r²SCAN", "program": "dft", "energy_above_hull_meV_per_atom": 0, "magnetic_order": "antiferromagnetic"}, "notes_on_the_results": {"notes": ["The cut breaks 9.3 Sr–S (3.11 to 3.12 Å) and 4.6 Fe–S (2.30 Å) bonds per nm², besides 4.6 Fe–Fe (2.68 to 2.81 Å) contacts, for the two new faces together.", "The remaining notes are on the crystal's structure and ground state.", "In its magnetic order, a distortion strains the crystal by up to 1.0% and shifts atoms by up to 0.05 Å, which is averaged out in the structure that is given.", "Without a U, the gap in r²SCAN of a compound with moments on an open d shell can be several times too narrow."]}, "run_times": {"this_property": ["The learned potential PET-OMat, first guess at the structure, which DFT may not use (24 atoms): 10 s on 4 vCPUs (AMD EPYC).", "The learned potential PET-OMat, screening and relaxations of candidate slabs, 3 runs (at most 96 atoms): from 65 s (1 face) to 4.4 min (13 faces) on 16 vCPUs, summing to 8.0 min.", "r²SCAN relaxation in a fixed cell, 7 runs (spin-polarised, cell with vacuum): from 80 s (72 atoms, 6 k-points, 6 steps) to 19 min (96 atoms, 6 k-points, 25 steps) on 16 vCPUs (AMD EPYC), summing to 44 min.", "r²SCAN relaxation in a fixed cell (144 atoms, 10 k-points, spin-polarised, cell with vacuum, 6 steps): 8.0 min on 32 vCPUs (AMD EPYC).", "r²SCAN single point, 12 runs (spin-polarised): from 27 s (24 atoms, 84 k-points) to 14 min (144 atoms, 21 k-points, cell with vacuum) on 16 vCPUs, summing to 50 min.", "HSE06 single point with band energies (24 atoms, 20 k-points, bands at 2 k-points, spin-polarised): 54 s on 16 vCPUs (AMD EPYC).", "r²SCAN single point with band energies (24 atoms, 20 k-points, bands at 1 k-point, spin-polarised): 24 s on 4 vCPUs (AMD EPYC).", "r²SCAN single point with band energies, 3 runs (spin-polarised): from 19 s (24 atoms, 54 k-points, bands at 1 k-point) to 20 min (120 atoms, 28 k-points, bands at 17 k-points, cell with vacuum) on 16 vCPUs (AMD EPYC), summing to 25 min.", "HSE06 single point, 3 runs (spin-polarised, cell with vacuum): from 7.7 min (72 atoms, 6 k-points) to 27 min (96 atoms, 3 k-points) on 32 vCPUs, summing to 56 min.", "Together these used 68 vCPU-hours.", "These runs were for 3 cuts of its faces together."]}}